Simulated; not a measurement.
{"formula": "TiVMoRh", "space_group": "P4mm", "property": "Bader charges", "method": {"name": "r²SCAN, with Bader's analysis of the density", "program": "our DFT code", "known_error": "In our tests on over 100 crystals, our DFT code's and VASP's mean charges of an element differed by 0.01 e in the median, and by about 0.3 e at most, in perchlorates, where our DFT code's match a calculation with all the electrons."}, "notes": ["A Bader charge is not an oxidation state: in a salt it's usually smaller, and in an alloy it also counts how the atoms share the space.", "Our own script averages the atoms' charges, and gives any maximum of the density on a bond between two like atoms of a non-metal or metalloid to those atoms.", "Electrons between the atoms, as in an electride, count as an atom's unless the density has a maximum there."], "structure": {"cell": {"a": 3.075, "c": 6.151}, "sites": [["Ti", "1a", 0, 0, 0], ["V", "1a", 0, 0, 0.488], ["Mo", "1b", 0.5, 0.5, 0.2608], ["Rh", "1b", 0.5, 0.5, 0.7485]], "relaxed_in": "r²SCAN", "starting_structure": "a calculated one from the Alexandria database"}, "values": {"mean_charges_e": {"Ti": 1.29, "V": 0.85, "Mo": -0.8, "Rh": -1.34}, "mean_basin_volumes_Å3": {"Ti": 9.7, "V": 10.5, "Mo": 18.3, "Rh": 19.7}}, "ground_state": {"method": "r²SCAN", "program": "our DFT code", "energy_above_hull_meV_per_atom": 66, "magnetic_order": "none"}, "run_times": {"this_property": ["Our DFT code, r²SCAN single point with Bader charges (4 atoms, 3,584 k-points): 44 s on 4 vCPUs (Intel Xeon)."]}}